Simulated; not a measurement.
{"formula": "BaSc2O4", "space_group": "C2/c", "property": "elastic stiffness", "method": {"name": "r²SCAN, from the stresses under strains of about 1% with the atoms relaxed, at 0 K", "program": "dft", "known_error": "In our tests of r²SCAN on semiconductors and insulators without moments, the bulk modulus was typically 6% from the measured one (167 crystals), and the shear modulus 4%, mostly too high (57)."}, "notes": ["The constants are the independent ones, in Voigt's notation, with x along a and y in the plane of a and b.", "The first three moduli are a polycrystal's, as Hill's means of Reuss's and Voigt's bounds, and they give the sound speeds and the Debye temperature. The hydrostatic bulk modulus is a single crystal's, in the limit of zero pressure. The minimum conductivity is Cahill's estimate of what vibrations alone would carry in the same solid fully disordered, at high temperature, and isn't the crystal's.", "An elastically stable crystal can still have unstable vibrations.", "The remaining notes are on the crystal's structure and ground state.", "The gap in r²SCAN is typically 20 to 30% too narrow, by our tests."], "caution": "The crystal's structure or ground state is in some doubt; see the notes after the results.", "structure": {"cell": {"a": 9.842, "b": 5.806, "c": 20.552, "beta": 90.11}, "sites": [["Ba", "4e", 0, 0.386, 0.25], ["Ba", "8f", 0.1654, 0.1141, 0.6378], ["Sc", "8f", 0.0023, 0.3796, 0.43], ["Sc", "8f", 0.1637, 0.1238, 0.9468], ["Sc", "8f", 0.1684, 0.1151, 0.8048], ["O", "4a", 0, 0, 0], ["O", "4e", 0, 0.9191, 0.25], ["O", "8f", 0.0678, 0.3433, 0.8764], ["O", "8f", 0.1071, 0.1382, 0.3804], ["O", "8f", 0.1526, 0.4477, 0.9968], ["O", "8f", 0.1699, 0.3467, 0.1243], ["O", "8f", 0.2366, 0.374, 0.7488]], "relaxed_in": "r²SCAN", "starting_structure": "a measured one from the Crystallography Open Database"}, "values": {"bulk_modulus_GPa": 129, "shear_modulus_GPa": 65.9, "young_modulus_GPa": 169, "poisson_ratio": 0.28, "elastically_stable": true, "elastic_constants_GPa": {"C11": 268, "C12": 91.5, "C13": 73.5, "C22": 207, "C23": 61.3, "C33": 244, "C44": 36.8, "C55": 62.0, "C66": 84.3, "C15": -4.8, "C25": -4.1, "C35": -1.4, "C46": -1.0}, "density_g_per_cm3": 4.94, "hydrostatic_bulk_modulus_GPa": 128, "bulk_modulus_bounds_GPa": [128, 130], "shear_modulus_bounds_GPa": [62.4, 69.5], "universal_anisotropy_index": 0.59, "bulk_over_shear_modulus": 1.96, "young_moduli_along_x_y_z_GPa": [218, 169, 217], "linear_compressibilities_along_x_y_z_per_TPa": [1.9, 3.2, 2.72], "longitudinal_sound_speed_km_per_s": 6.63, "transverse_sound_speed_km_per_s": 3.65, "mean_sound_speed_km_per_s": 4.07, "debye_temperature_K": 503, "minimum_lattice_thermal_conductivity_W_per_m_K": 1.3}, "ground_state": {"method": "r²SCAN", "program": "dft", "energy_above_hull_meV_per_atom": 0, "magnetic_order": "none"}, "notes_on_the_results": {"notes": ["The remaining notes are on the crystal's structure and ground state.", "Learned potentials relaxed some other structures of this formula and put them higher, and DFT didn't calculate them, so one may still be lower."]}, "run_times": {"this_property": ["r²SCAN relaxation in a fixed cell for the elastic constants, 9 runs (42 atoms, 32 k-points): from 48 s (6 steps) to 3.1 min (8 steps) on 16 vCPUs, summing to 17 min."]}}